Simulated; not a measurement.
{"formula": "SrU2S5", "space_group": "P2_1/c", "property": "refractive index and optical absorption", "method": {"name": "r²SCAN by independent particles, moved to HSE06's gap, without excitons, local fields, phonons or spin–orbit coupling", "program": "dft", "known_error": "We have no test on magnets, and in our tests on 54 other crystals with direct gaps over 1.2 eV, it missed the refractive index measured below the gap by 3% on average."}, "notes": ["Spin–orbit coupling, which is left out, splits a partly filled f shell, and may change the gap and this spectrum markedly.", "The onsets share the error of HSE06's gap. We have no test on such magnets, and in our tests on four magnetic dioxides of actinides HSE06 missed the measured gap by 0.3 eV on average.", "Coordinates of k are in the reciprocal axes of the conventional cell.", "The remaining notes are on the crystal's structure and ground state.", "A partly filled 5f shell has several states in r²SCAN, and a calculation can end in one that is up to 0.1 eV per atom above the lowest, with another gap and another ranking of the magnetic orders.", "The ground state's moments on uranium are the spins alone, without the orbital moments that spin–orbit coupling brings. The real moments on uranium, and their order, may be quite different, or they may vanish.", "r²SCAN puts the filled 5f levels of uranium too high and the empty ones too low, so the real gap may be much wider than r²SCAN's.", "The ground state's band edges weren't searched for again with spin–orbit coupling, so its gap with that may be too wide. The ground state's two gaps alone don't show whether spin–orbit coupling has inverted the bands.", "r²SCAN can choose the wrong magnetic order, or give one to a crystal that really has none."], "structure": {"cell": {"a": 8.287, "b": 7.511, "c": 11.816, "beta": 90.37}, "sites": [["Sr", "4e", 0.007, 0.0435, 0.3282], ["U", "4e", 0.2505, 0.5676, 0.4925], ["U", "4e", 0.4979, 0.5179, 0.1783], ["S", "4e", 0.0375, 0.1746, 0.0808], ["S", "4e", 0.2667, 0.692, 0.7154], ["S", "4e", 0.2749, 0.1641, 0.8117], ["S", "4e", 0.2836, 0.5448, 0.9984], ["S", "4e", 0.4594, 0.1584, 0.1004]], "relaxed_in": "r²SCAN", "starting_structure": "a calculated one from the Materials Project"}, "values": {"refractive_index_at_long_wavelengths": 2.84, "electronic_permittivity": 8.05, "refractive_index_at_589_nm": 2.83, "refractive_index_at_589_nm_by_polarisation": {"at 18° from c": 2.39, "at 18° from a": 3.1, "along b": 2.97}, "birefringence_at_long_wavelengths": 0.225, "birefringence_at_589_nm": 0.713, "abbe_number": null, "onset_of_direct_absorption_at_1_per_μm_eV": 1.67, "onset_above_band_gap_eV": 0.0, "onset_of_direct_absorption_at_10_per_μm_eV": 1.68, "direct_absorption_at_589_nm_per_μm": 15, "efficiency_of_an_ideal_solar_cell_0.5_μm_thick_by_direct_absorption_percent": 29.5}, "ground_state": {"method": "r²SCAN", "program": "dft", "energy_above_hull_meV_per_atom": 0, "magnetic_order": "ferromagnetic"}, "notes_on_the_results": {"notes": ["Every transition is moved up by 1.39 eV, which makes the least direct gap 1.67 eV, as in HSE06. That is also its band gap.", "The transition across r²SCAN's least direct gap, at a point near k = (0.07, 0.23, −0.35), is weak: its Kane energy 2|p|²/m is 0.04 eV, as a mean over polarisations. Several states lie at each end, and the Kane energy is summed over those at one end. The first transition at that point whose mean Kane energy is 1 eV or more lies 2.51 eV higher. But absorption is strong just above that gap, so the transition across the least direct gap doesn't describe the edge.", "The polarisations' onsets lie close together: their spread, from where one reaches 1 per μm to where all do, is 0.01 eV.", "Up to 9 eV, the mean ε₂, smoothed, has peaks of 5.4 at 1.8 eV, 6.9 at 4.5 eV and 8.9 at 8.3 eV.", "Light of 589 nm lies above the direct gap, so the index there is the real part of a complex one, which we haven't tested and which can change fast with the wavelength. The mean index doesn't rise from 656 nm to 486, where it is 2.96 and 2.65, so it has no Abbe number.", "Sunlight (AM1.5G) offers 23.3 mA/cm² above the band gap of 1.67 eV, of which a film 500 nm thick on a mirror, with no reflection at its front, absorbs 23.3. With only the radiative loss of a perfect absorber with that gap, a film's efficiency would be 29.5%. That is as uncertain as the absorption near the edge.", "The shift exceeds the gap that it corrects, so the strength of the absorption near the edge is uncertain. Where that absorption is strong, the index is uncertain too, even at long wavelengths. In a magnet one shift for all transitions is crude, and those within an ion's own shell, which colour many such crystals, are missing. With uranium, spin–orbit coupling could lower the edge by anything from almost nothing to about 1.2 eV, depending on which states form it. If p, d or f levels of uranium form a band edge, spin–orbit coupling mixes them, which can brighten a weak or forbidden transition, though not one that parity forbids. r²SCAN misplaces the f levels of uranium, so the transitions from or to them are unreliable."]}, "run_times": {"this_property": ["HSE06 single point with band energies, 2 runs (32 atoms, 12 k-points, bands at 7 k-points, spin-polarised): 25 to 31 min each on 32 vCPUs (AMD EPYC).", "PBEsol+U single point, 2 runs (32 atoms, 4 k-points, spin-polarised): 55 s to 11 min each on 4 vCPUs (AMD EPYC).", "PBEsol+U search for the lowest filling of the orbitals (32 atoms, 4 k-points, spin-polarised, light settings): 14 min on 4 vCPUs (AMD EPYC).", "r²SCAN single point with independent-particle optics, with its SCF unconverged, 2 runs (32 atoms, 64 k-points, spin-polarised): 9.7 min (252 empty bands) and 12 min (1 k-point for the optics, 156 empty bands) on 16 vCPUs (AMD EPYC).", "r²SCAN single point with independent-particle optics, 2 runs (32 atoms, 64 k-points, spin-polarised): 23 min (1 k-point for the optics, 156 empty bands) and 83 min (252 empty bands) on 32 vCPUs (Intel Xeon).", "Together these used 94 vCPU-hours."]}}